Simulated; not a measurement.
{"formula": "Ba4Bi2N", "space_group": "I4/mmm", "property": "optical response and colour of a metal", "method": {"name": "r²SCAN+rVV10", "program": "dft", "known_error": "In our tests on 21 metals, its reflectance near 633 nm missed the measured one by 4 percentage points in the median, but by 19 to 28 in copper, TiN and AuAl₂, and in an earlier test by 38 in VN."}, "notes": ["The spectrum is that of independent particles, without local fields or spin–orbit coupling. The free electrons' damping isn't calculated, but taken as 0.1 eV. The transitions between bands are smeared by 0.1 eV, and their lifetimes, which would smooth peaks and dips, are left out.", "A reflectance is a flat surface's at normal incidence, and the colour is that of its mirror reflection in daylight. They and ε are means over polarisations. The film is free-standing and has that mean ε, and the sunlight is AM1.5G. The sphere is far smaller than the wavelength, and a value for a range is a mean over photon energy. The dip is the lowest clear local minimum from 390 to 750 nm, and its place is only rough.", "These are the figures of the magnetic order that is given, and can change much with that order. The plasma energy and colour can be far off if the moments are false.", "The lowest plasmon is taken as the first energy at which ε₁ rises through zero with an ε₂ under 2, or under 5 if that zero is sharp. The strongest peak of energy loss can lie far higher.", "The remaining notes are on the crystal's structure and ground state.", "r²SCAN+rVV10 can give a metal moments that are too large, or that the real one lacks, and can choose the wrong order."], "caution": "The crystal's structure or ground state is in some doubt; see the notes after the results.", "structure": {"cell": {"a": 5.31, "c": 18.532}, "sites": [["Ba", "4c", 0, 0.5, 0], ["Ba", "4e", 0, 0, 0.1676], ["Bi", "4e", 0, 0, 0.3611], ["N", "2a", 0, 0, 0]], "relaxed_in": "r²SCAN+rVV10", "starting_structure": "a calculated one from the Alexandria database"}, "values": {"unscreened_plasma_energy_of_free_electrons_eV": 2.31, "least_unscreened_plasma_energy_over_polarisations_eV": 0.73, "polarisation_of_plasmon_and_onset": "across c", "lowest_plasmon_eV": 1.11, "interband_onset_eV": null, "width_of_clear_window_above_plasmon_eV": 0.5, "reflectance_percent": {"450 nm": 33, "550 nm": 34, "633 nm": 29, "650 nm": 28}, "permittivity_at_633_nm": {"ε1": 11, "ε2": 3.1}, "dip_in_reflectance": {"wavelength_nm": 400, "reflectance_percent": 29}, "interband_ε2": {"0.5 eV": 9.6, "0.75 eV": 3.2, "1 eV": 1.0, "1.25 eV": 0.63, "1.5 eV": 0.5, "2 eV": 3.6, "3 eV": 7.0, "5 eV": 6.5}, "colour_CIELAB": {"L*": 64, "a*": -4, "b*": 0, "C*": 4}, "sunlight_absorbed_by_an_opaque_piece_percent": 68, "daylight_through_a_10_nm_film_percent": 46, "width_of_hyperbolic_range_eV": 0.16, "absorption_of_a_small_sphere_in_water_um2_per_um3": {"400 to 700 nm": 11, "700 to 1350 nm": 7.3}, "mean_interband_ε2_from_800_to_2500_nm": 2.4}, "ground_state": {"method": "r²SCAN+rVV10", "program": "dft", "energy_above_hull_meV_per_atom": 86, "magnetic_order": "ferromagnetic", "kind_of_order_is_decided_in_this_method": false}, "notes_on_the_results": {"notes": ["The free electrons' plasma energy is 2.31 eV (2.8 across c and 0.7 along c). The plasmon is given for light polarised across c, where the crystal conducts best. With the transitions between bands, the lowest plasmon lies at 1.11 eV, where that polarisation's ε₁ rises through zero and ε₂, with the free electrons' part, is 0.99. By axis, the lowest plasmons are: 1.11 eV across c and none under 8 eV (a zero at 5.02 eV is too damped) along c.", "Up to 8 eV, the mean ε₂ of the transitions between bands has local peaks of 9.6 at 2.5 eV and 9.6 at 4.2 eV. For light polarised across c, the ε₂ of the transitions between bands is already over 1 at 0.3 eV, the lowest energy that is looked at, so no onset is given. But it falls under 1 higher up. Counting only energies below 5 eV, it stays there longest from 0.88 eV, and that stretch ends at 1.61 eV. It stays under 1 from the plasmon up to 1.61 eV, which is a clear window of 0.50 eV.", "At 633 nm, depending on the polarisation, it reflects 28% across c and 32% along c, a contrast of 4 points.", "Between 0.5 and 5 eV, a small sphere of it in water absorbs with its most prominent peak at 0.96 eV, where its cross-section for each volume is 45 μm² per μm³ and ε is −3.4 + 1.5i for the polarisation that absorbs most. By 5 eV that cross-section has risen further, to 76. The sphere's plasmon needs ε₁ near −3.5 and a small ε₂.", "From 0.89 eV to 1.05 eV the crystal is hyperbolic: ε₁ is negative for one polarisation and positive for another, and in both larger in size than ε₂. The loss matters least at 0.98 eV, where ε is −2.9 + 1.4i across c and 4.2 + 2.1i along c. Its lower end is set by the positive ε₁, and just beyond it ε is 3.0 + 3.0i along c. Its upper end is set by the negative ε₁, and just beyond it ε is −0.98 + 1.1i across c.", "The remaining notes are on the crystal's structure and ground state.", "The magnetic order is undecided, since the lowest states are too close to rank with confidence."]}, "run_times": {"this_property": ["r²SCAN+rVV10 single point with independent-particle optics (7 atoms, 392 k-points, 196-point k-mesh for the optics, 127 bands, k·p interpolation between the k-points, spin-polarised): 62 s on 16 vCPUs (Intel Xeon)."]}}